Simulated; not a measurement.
{"formula": "CaCuSi4O10", "space_group": "P4/ncc", "property": "electronic permittivity and Born charges", "method": {"name": "HSE06 perturbation theory, with the ions held, on the structure from r²SCAN, in its magnetic order", "program": "dft", "known_error": "In our tests of HSE06 on 15 magnetic insulators, beside four in which it gave no value or didn't finish, the electronic permittivity was typically 6% from the measured one, and no crystal's mean error was much over 10%, except in two compounds of Eu, whose values were 20 and 51% too high."}, "notes": ["The indices and the reflectance, at normal incidence, hold well below the gap and above the vibrations, and the polarisability is by Clausius and Mossotti's relation. A single permittivity is a mean over directions, and the single index and the reflectance follow from the mean electronic permittivity. The principal indices are listed lowest first, and the birefringence is their spread.", "Tensors have x along a and y in the plane of a and b, and a Born tensor is that of the atom at its site's listed position, with a row for each direction of the field. An element's sites are numbered in the structure's order.", "The structure's stability wasn't tested in HSE06.", "The remaining notes are on the crystal's structure and ground state.", "r²SCAN can choose the wrong magnetic order, or give one to a crystal that really has none."], "caution": "The crystal's structure or ground state is in some doubt; see the notes after the results.", "structure": {"origin_choice": 2, "cell": {"a": 7.306, "c": 15.155}, "sites": [["Ca", "4b", 0.75, 0.25, 0], ["Cu", "4c", 0.25, 0.25, 0.082], ["Si", "16g", 0.0022, 0.0731, 0.3531], ["O", "8f", 0.5391, 0.4609, 0.25], ["O", "16g", 0.003, 0.7072, 0.6258], ["O", "16g", 0.0068, 0.1486, 0.0816]], "relaxed_in": "r²SCAN", "starting_structure": "a measured one from the Crystallography Open Database"}, "values": {"electronic_permittivity": 2.61, "refractive_index": 1.61, "principal_refractive_indices": [1.58, 1.632, 1.632], "birefringence": 0.052, "reflectance_below_the_gap": 0.055, "electronic_polarisability_Å3_per_formula_unit": 16.8, "electronic_permittivity_tensor": [[2.66, 0, 0], [0, 2.66, 0], [0, 0, 2.5]], "born_charges_e": [{"site": "Ca", "mean": 2.46, "tensor": [[2.41, -0.03, 0], [0.03, 2.41, 0], [0, 0, 2.57]]}, {"site": "Cu", "mean": 1.86, "tensor": [[2.39, -0.04, 0], [0.04, 2.39, 0], [0, 0, 0.82]]}, {"site": "Si", "mean": 3.37, "tensor": [[3.43, -0.05, -0.03], [0.13, 3.3, 0.01], [0.01, 0.07, 3.36]]}, {"site": "O1", "mean": -1.8, "tensor": [[-1.17, -0.09, 0.37], [-0.09, -1.17, 0.37], [0.3, 0.3, -3.06]]}, {"site": "O2", "mean": -1.85, "tensor": [[-1.34, -0.27, 0.18], [-0.33, -2.97, 0.01], [0.15, 0.03, -1.25]]}, {"site": "O3", "mean": -1.69, "tensor": [[-1.96, -0.4, 0.09], [-0.32, -1.69, 0.38], [-0.02, 0.33, -1.43]]}]}, "measured": ["Measured: refractive index 1.636 (cuprorivaite, at 589 nm)."], "ground_state": {"method": "r²SCAN", "program": "dft", "energy_above_hull_meV_per_atom": 12, "magnetic_order": "ferromagnetic", "kind_of_order_is_decided_in_this_method": false}, "notes_on_the_results": {"notes": ["The remaining notes are on the crystal's structure and ground state.", "The magnetic order is undecided, since the lowest states are too close to rank with confidence.", "Without a U, the gap in r²SCAN of a compound with moments on an open d shell can be several times too narrow."]}, "run_times": {"this_property": ["HSE06 single point (64 atoms, 8 k-points, spin-polarised): 2.0 min on 16 vCPUs (AMD EPYC).", "HSE06 DFPT permittivity and Born charges with their ground state (64 atoms, 8 k-points, spin-polarised): 30 min on 32 vCPUs (AMD EPYC).", "Together these used 17 vCPU-hours."]}}